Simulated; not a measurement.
{"formula": "Pd2Ge", "space_group": "P-62m", "property": "dilute substitutional solute", "of": {"solute": "Rh"}, "method": {"name": "r²SCAN supercell, relaxed in a fixed cell and corrected for its strain", "program": "dft", "known_error": "In pure non-magnetic metals, plain r²SCAN missed 22 measured heats of solution by 0.13 eV on average and up to 0.5, 32 changes of volume by 0.6 Å³ and up to 3.8, with transition metals' the worst, and 18 bindings with a vacancy by 0.07 eV and up to 0.2, and all three heats at saturation were 0.3 to 0.7 eV too high; no compound was checked."}, "notes": ["One atom of Rh took the place of one of Pd or Ge in a supercell of 54 atoms that repeats every 9.7 Å, and the atoms were relaxed in the fixed cell. Each of four unlike sites was calculated.", "An element's sites are numbered in the order in which the structure lists them."], "caution": "The crystal's structure or ground state is in some doubt; see the notes after the results.", "values": {"replaces": "Pd", "site": ["Pd", "3g", 0.733, 0, 0.5], "heat_of_solution_from_its_element_eV": -0.69, "chemical_potential_of_the_replaced_atom_for_that_heat_from_its_element_eV": -0.73, "heat_of_solution_at_saturation_eV": 0.0, "change_of_volume_Å3_per_solute_atom": -1.2}, "structure": {"cell": {"a": 6.671, "c": 3.514}, "sites": [["Pd", "3f", 0.3931, 0, 0], ["Pd", "3g", 0.733, 0, 0.5], ["Ge", "1a", 0, 0, 0], ["Ge", "2d", "1/3", "2/3", 0.5]], "relaxed_in": "r²SCAN", "starting_structure": "a calculated one from the Materials Project"}, "ground_state": {"method": "r²SCAN", "program": "dft", "energy_above_hull_meV_per_atom": 0, "magnetic_order": "none"}, "notes_on_the_results": {"notes": ["Its heat of solution on Pd2 is −0.69 eV, counted from fcc Rh (space group Fm-3m), so dissolving it gives off heat. That is for the growth of the host that favours the solute most, with a chemical potential, counted from the element at 0 K, of −0.73 eV for Pd, in equilibrium with solid PdGe from the Materials Project. The heat would be −0.45 eV on Pd1, 1.20 eV on Ge2 and 2.77 eV on Ge1, in the growth that favours each. So those differences needn't be site preferences. The Rh prefers the site of Pd2 to that of Ge2 by 2.94 eV where the host is grown poorest in Pd, and the site of Pd2 to that of Ge2 by 1.37 eV where it is poorest in Ge. At saturation the heat on Pd2 is 0.00 eV, with chemical potentials, counted from the elements at 0 K, of −0.39 eV for Rh and −0.42 eV for Pd, in equilibrium with solid RhPdGe (structure by analogy). That heat depends on how stable solid RhPdGe really is, for which only a predicted structure was used. With little or no cost even then, it may dissolve far beyond the dilute limit, or form a compound that isn't listed.", "With the Rh on Pd2, relaxing moves the nearest atoms: 4 Ge by 0.06 Å inwards on average; 6 Pd by 0.03 Å outwards. The Rh ends 0.03 Å off the site, and as nearest neighbours has 4 Ge at 2.42 Å and 6 Pd at 2.91 to 2.94 Å. By the cell's stress and the host's bulk modulus, each atom of Rh would shrink the crystal by 1.2 Å³, or 8% of a mean atom's volume. The Rh has next to no moment.", "On Pd1 the Rh would change the volume by −1.1 Å³, has next to no moment, and has 5 Ge at 2.52 to 2.61 Å and 6 Pd at 2.90 to 2.92 Å. On Ge1 it would change the volume by +5.5 Å³, has a moment of 1.30 μB, and has 9 Pd at 2.59 to 2.67 Å.", "With the Rh on Ge2, a check fails. Of the 18 atoms over 5.2 Å away, it moves 1 by more than the 0.5 Å that is allowed. The largest such move is Ge's 0.55 Å, so the supercell may be too small for it, or the crystal unstable. That bears only on a much dearer site's figure.", "No site between the atoms was calculated. Each cell was relaxed again after the Rh had been pushed 0.3 Å off its place, so that no symmetry could hold it. That gained no more than 0.02 eV. A lower form may still have been missed. Zero-point motion and the entropy of vibrations are left out.", "The remaining notes are on the crystal's structure and ground state.", "Learned potentials relaxed some other structures of this formula and put them higher, and DFT didn't calculate them, so one may still be lower."]}, "run_times": {"this_property": ["Choice of a supercell: 2 s on 16 vCPUs (AMD EPYC).", "r²SCAN single point (9 atoms, 1,050 k-points): 47 s on 16 vCPUs (AMD EPYC).", "r²SCAN single point, 10 runs: from 36 s (9 atoms, 1,050 k-points) to 5.0 min (54 atoms, 175 k-points, spin-polarised) on 16 vCPUs (AMD EPYC), summing to 20 min.", "r²SCAN relaxation in a fixed cell, 13 runs (54 atoms, 3×3×3 k-mesh): from 50 s (4 steps) to 5.6 min (spin-polarised, 5 steps) on 16 vCPUs (AMD EPYC), summing to 22 min.", "Together these used 11 vCPU-hours.", "Its runs, timed or not, include those on the perfect crystal, but not any shared ones behind its elements' energies and its competing phases."]}}